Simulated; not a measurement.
{"material": "Fm-3m CoSi₂(111) on Fd-3m MgCu₂(111)", "family": "joints between two conductors", "design": {"substrate": "MgCu2", "film": "CoSi2", "fit": 1}, "method": "One abrupt interface between two stoichiometric slabs in vacuum, at 0 K, with the film strained to the substrate. Indices are on the axes of each space group's standard setting. Each crystal was relaxed beforehand in r²SCAN+rVV10 in VASP. The learned potential PET-MAD ranked its faces and endings, and with D3 chose the arrangement, and but for magnetic metals and some other magnets set the film's thinning and inner displacements and each slab's far face, which DFT holds as they are. r²SCAN+rVV10 in our DFT code (PAW, 480 eV, dipole correction) relaxed up to 6 Å on each side of the interface, and the same atoms of each slab alone, for up to three pairs of endings. The values are those of the pair with the highest work of separation less the cost of its two cuts, which is the potential's less what the bare slabs gain in DFT.", "check_against_measurements": {"summary": "The works were compared with published values for 30 pairs. The 6 pairs of solid elements, whose values rest on estimated surface energies, were 0.27 J/m² off (root mean square), but the 24 of a metal on a carbide, nitride or boride, mostly measured as liquid drops and then raised by 28% (the median by which the solid metals' calculated surface energies exceed their liquids' measured surface tensions), were 1.3 J/m² too high on average, and their differences hardly beat predicting none (1.15 against 1.26 J/m²). The work functions of 41 faces, nearly all of elements, were 0.31 eV off, and 0.11 eV too low on average. Works between other compounds, and the distance, are unchecked. About a fifth of the library was added after this comparison: most of its magnets, ordered alloys and semimetals, every crystal of over 24 atoms, and those with Pr, Nd or a noble gas.", "properties": {"work of separation": {"bar": "missed, with an error in a change of 1.18 J/m², against a bar of 0.45 and 1.44 for predicting no change", "least_change_taken_as_resolved": "1.45 J/m²"}, "contact potential": {"bar": "missed, with an error in a change of 0.41 eV, against a bar of 0.30 and 0.82 for predicting no change", "least_change_taken_as_resolved": "0.45 eV"}}}, "warnings": ["Nothing tests how far the two crystals would react in time, or whether this interface could be grown. Other faces, endings or oxygen contents can give very different values."], "substrate": {"formula": "MgCu2", "space_group": "Fd-3m", "lattice_lengths_A": [6.94, 6.94, 6.94], "face": "(111)", "cells_in_the_ending": 1, "outer_planes_before_relaxing": "Cu₃, Mg at 1.5 Å, Cu at 2.0 Å, Mg at 2.5 Å", "on_the_relaxed_bare_face": "each element's outermost atom lies at a depth of 0.0 Å for Cu and 1.3 Å for Mg", "bare_work_function_eV": 4.51}, "film": {"formula": "CoSi2", "space_group": "Fm-3m", "lattice_lengths_A": [5.308, 5.308, 5.308], "face": "(111)", "cells_in_the_ending": 1, "outer_planes_before_relaxing": "Si, Co at 0.8 Å, Si at 1.5 Å", "on_the_relaxed_bare_face": "each element's outermost atom lies at a depth of 0.0 Å for Si and 0.7 Å for Co", "note": "The lattice lengths are the unstrained crystal's, and the bare levels the strained film's.", "bare_work_function_eV": 5.25}, "fit": "7 cells of CoSi₂(111) on 4 of MgCu₂(111), with [3-1-2] along [10-1], in 83.4 Å² and 156 atoms; the film is strained by −1.2% and −1.2% in the plane and +1.0% along its normal", "values": {"work_of_separation_J_per_m2": 2.97, "shortest_distance_across_A": 2.23, "contact_potential_eV": 0.73}, "standard_errors": {}, "definitions": {"work_of_separation_J_per_m2": "The energy to part the interface into two relaxed slabs, with the film still strained.", "shortest_distance_across_A": "The shortest distance between an atom of the substrate and one of the film.", "contact_potential_eV": "The film's work function less the substrate's, on the bare faces that join."}, "search": ["the learned potential PET-MAD, with D3's dispersion, relaxed 48 placings of 3 pairs of endings, and has a work of separation of 3.12 J/m² for this one", "MgCu₂ ends, before relaxing and in one cell of its face, in Cu₃, Mg at 1.5 Å, Cu at 2.0 Å, Mg at 2.5 Å", "CoSi₂ ends, before relaxing and in one cell of its face, in Si, Co at 0.8 Å, Si at 1.5 Å"], "other_endings": ["in the same DFT with MgCu₂ ending in Mg, Cu at 0.5 Å, Mg at 1.0 Å, Cu₃ at 2.5 Å, which ranks 0.45 J/m² behind: contact potential +1.23 eV and work of separation 2.53 J/m², with a bare work function of 4.02 eV for MgCu₂ and Si–Cu nearest across (its joined cell's furthest atom, of Mg, moved 0.51 Å)", "in the same DFT with MgCu₂ ending in Mg, Cu₃ at 1.5 Å, which ranks 0.97 J/m² behind: contact potential +1.96 eV and work of separation 2.10 J/m², with a bare work function of 3.28 eV for MgCu₂ and Co–Mg nearest across (its joined cell's furthest atom, of Mg, moved 0.63 Å)"], "bonding": "shortest distance across 2.23 Å (Si–Cu, the film's atom first); contacts within 1.17 times their covalent radii and 0.7 Å of both atoms' shortest: Si–Cu 24.0 per nm² at 2.23–2.82 Å, Co–Cu 13.2 per nm² at 2.52–2.95 Å", "structure": {"cell_A": [[9.814, 0.0, 0.0], [-4.907, 8.499, 0.0], [0.0, 0.0, 35.84]], "symbols": "Mg Cu Mg Cu Cu Cu Mg Cu Mg Cu Cu Cu Mg Cu Mg Cu Cu Cu Mg Cu Mg Cu Cu Cu Mg Cu Mg Cu Cu Cu Mg Cu Mg Cu Cu Cu Mg Cu Mg Cu Cu Cu Mg Cu Mg Cu Cu Cu Mg Cu Mg Cu Cu Cu Mg Cu Mg Cu Cu Cu Mg Cu Mg Cu Cu Cu Mg Cu Mg Cu Cu Cu Si Co Si Si Co Si Si Co Si Si Co Si Si Co Si Si Co Si Si Co Si Si Co Si Si Co Si Si Co Si Si Co Si Si Co Si Si Co Si Si Co Si Si Co Si Si Co Si Si Co Si Si Co Si Si Co Si Si Co Si Si Co Si Si Co Si Si Co Si Si Co Si Si Co Si Si Co Si Si Co Si Si Co Si", "substrate_atoms": 72, "positions_from_the_learned_potential_A": [[4.9, 8.5, 6.59], [-0.0, 2.83, 7.0], [2.45, 1.42, 7.52], [-1.23, 3.54, 8.99], [1.22, 3.54, 9.0], [-0.0, 1.42, 9.0], [2.45, 1.42, 10.51], [4.91, 8.5, 10.98], [-0.0, 2.83, 11.47], [3.67, 0.72, 12.98], [1.22, 0.73, 12.97], [2.46, 2.86, 12.96], [0.0, 2.84, 14.44], [2.42, 1.51, 14.94], [4.89, 8.49, 15.56], [1.34, 2.1, 17.22], [-1.17, 2.15, 16.71], [-2.49, 8.41, 16.62], [7.36, 4.25, 6.59], [-2.45, 7.08, 7.0], [-0.0, 5.67, 7.52], [-3.68, 7.79, 8.99], [-1.23, 7.79, 9.0], [-2.46, 5.67, 9.0], [-0.0, 5.67, 10.51], [7.36, 4.25, 10.98], [-2.45, 7.08, 11.47], [1.23, 4.96, 12.98], [-1.22, 4.94, 12.96], [-0.01, 7.08, 12.97], [-2.44, 7.07, 14.39], [-0.04, 5.65, 14.98], [-2.45, 4.29, 15.5], [-1.37, 6.31, 16.96], [5.92, 6.5, 17.51], [0.08, 4.2, 16.96], [-0.0, 8.5, 6.59], [4.91, 2.83, 7.0], [7.36, 1.42, 7.52], [3.68, 3.54, 8.99], [6.13, 3.54, 9.0], [4.91, 1.42, 9.0], [7.36, 1.42, 10.51], [-0.0, 8.5, 10.98], [4.91, 2.83, 11.47], [8.58, 0.69, 12.95], [6.12, 0.7, 12.96], [7.36, 2.82, 12.98], [4.92, 2.83, 14.49], [7.34, 1.33, 14.93], [0.02, 8.47, 15.5], [6.26, 2.33, 16.9], [3.82, 1.91, 16.93], [7.34, 0.03, 17.1], [2.45, 4.25, 6.59], [2.45, 7.08, 7.0], [4.91, 5.67, 7.52], [1.23, 7.79, 8.99], [3.68, 7.79, 9.0], [2.45, 5.67, 9.0], [4.91, 5.67, 10.51], [2.45, 4.25, 10.98], [2.45, 7.08, 11.47], [6.15, 4.95, 12.96], [3.7, 4.96, 12.98], [4.92, 7.09, 12.97], [2.43, 7.07, 14.41], [5.02, 5.68, 14.94], [2.43, 4.19, 15.54], [3.59, 6.37, 16.65], [1.2, 6.45, 16.87], [4.76, 4.25, 16.91], [1.6, 1.69, 29.25], [0.9, 3.71, 28.62], [-0.5, 2.09, 27.81], [0.9, 3.71, 26.31], [-0.5, 2.09, 25.52], [1.6, 1.69, 24.72], [-0.51, 2.09, 23.23], [1.59, 1.69, 22.44], [0.91, 3.72, 21.65], [1.61, 1.72, 20.21], [0.96, 3.73, 19.34], [-0.46, 2.13, 18.82], [7.91, 0.47, 29.25], [7.21, 2.5, 28.62], [5.81, 0.88, 27.81], [7.21, 2.5, 26.31], [5.81, 0.87, 25.52], [7.91, 0.47, 24.72], [5.81, 0.88, 23.22], [7.91, 0.47, 22.42], [7.2, 2.49, 21.62], [7.9, 0.46, 20.17], [7.22, 2.42, 19.28], [5.67, 0.86, 18.61], [5.81, 6.54, 29.25], [0.2, 0.07, 28.62], [3.71, 6.95, 27.81], [0.2, 0.07, 26.31], [3.71, 6.95, 25.52], [5.81, 6.54, 24.72], [3.7, 6.95, 23.23], [5.8, 6.56, 22.45], [0.2, 0.08, 21.65], [5.8, 6.56, 20.23], [0.23, 0.08, 19.32], [3.67, 7.01, 18.78], [-0.5, 7.76, 29.25], [3.71, 1.28, 28.62], [-2.6, 8.16, 27.81], [3.71, 1.28, 26.31], [-2.6, 8.16, 25.52], [-0.5, 7.76, 24.72], [-2.6, 8.17, 23.23], [-0.51, 7.75, 22.42], [3.71, 1.3, 21.66], [-0.52, 7.75, 20.16], [3.66, 1.31, 19.38], [-2.55, 8.13, 18.82], [2.3, 5.33, 29.25], [1.6, 7.35, 28.62], [0.2, 5.73, 27.81], [1.6, 7.35, 26.31], [0.2, 5.73, 25.52], [2.3, 5.33, 24.72], [0.2, 5.73, 23.21], [2.32, 5.33, 22.41], [1.6, 7.35, 21.63], [2.34, 5.34, 20.13], [1.56, 7.37, 19.3], [0.14, 5.73, 18.78], [5.11, 2.9, 29.25], [4.41, 4.92, 28.62], [3.0, 3.31, 27.81], [4.41, 4.92, 26.31], [3.0, 3.3, 25.52], [5.11, 2.9, 24.72], [3.01, 3.31, 23.22], [5.11, 2.92, 22.41], [4.42, 4.93, 21.62], [5.12, 2.93, 20.13], [4.48, 5.0, 19.28], [3.06, 3.39, 18.59], [-1.2, 4.11, 29.25], [-1.9, 6.14, 28.62], [6.51, 4.52, 27.81], [-1.9, 6.14, 26.31], [6.51, 4.52, 25.52], [-1.2, 4.11, 24.72], [6.51, 4.52, 23.22], [-1.21, 4.1, 22.42], [-1.92, 6.12, 21.66], [-1.22, 4.09, 20.16], [-1.99, 6.07, 19.36], [6.57, 4.37, 18.49]], "relaxed_positions_A": [[4.9, 8.5, 6.59], [-0.0, 2.83, 7.0], [2.45, 1.42, 7.52], [-1.23, 3.54, 8.99], [1.22, 3.54, 9.0], [-0.0, 1.42, 9.0], [2.45, 1.42, 10.51], [4.91, 8.5, 10.98], [0.0, 2.83, 11.47], [3.67, 0.73, 12.98], [1.22, 0.72, 12.98], [2.46, 2.86, 12.96], [0.01, 2.85, 14.46], [2.42, 1.51, 14.95], [4.89, 8.51, 15.6], [1.31, 2.13, 17.18], [-1.18, 2.18, 16.75], [-2.49, 8.43, 16.68], [7.36, 4.25, 6.59], [-2.45, 7.08, 7.0], [-0.0, 5.67, 7.52], [-3.68, 7.79, 8.99], [-1.23, 7.79, 9.0], [-2.46, 5.67, 9.0], [-0.0, 5.67, 10.51], [7.36, 4.25, 10.98], [-2.45, 7.08, 11.47], [1.23, 4.97, 12.99], [-1.22, 4.95, 12.97], [0.0, 7.08, 12.98], [-2.43, 7.08, 14.43], [-0.04, 5.67, 15.0], [-2.45, 4.3, 15.52], [-1.36, 6.31, 16.99], [5.95, 6.48, 17.49], [0.1, 4.23, 16.99], [-0.0, 8.5, 6.59], [4.91, 2.83, 7.0], [7.36, 1.42, 7.52], [3.68, 3.54, 8.99], [6.13, 3.54, 9.0], [4.91, 1.42, 9.0], [7.36, 1.42, 10.51], [-0.0, 8.5, 10.98], [4.91, 2.83, 11.47], [8.59, 0.69, 12.97], [6.12, 0.7, 12.96], [7.37, 2.82, 12.98], [4.92, 2.84, 14.51], [7.34, 1.33, 14.95], [0.01, 8.48, 15.52], [6.26, 2.31, 16.93], [3.8, 1.93, 16.96], [7.34, 0.03, 17.11], [2.45, 4.25, 6.59], [2.45, 7.08, 7.0], [4.91, 5.67, 7.52], [1.23, 7.79, 8.99], [3.68, 7.79, 9.0], [2.45, 5.67, 9.0], [4.91, 5.67, 10.51], [2.45, 4.25, 10.98], [2.45, 7.08, 11.47], [6.16, 4.95, 12.97], [3.71, 4.96, 12.99], [4.93, 7.1, 12.98], [2.43, 7.07, 14.43], [5.03, 5.7, 14.97], [2.44, 4.22, 15.54], [3.6, 6.38, 16.69], [1.2, 6.47, 16.91], [4.75, 4.26, 16.94], [1.61, 1.67, 29.33], [0.91, 3.69, 28.69], [-0.49, 2.07, 27.89], [0.91, 3.69, 26.39], [-0.49, 2.07, 25.59], [1.61, 1.67, 24.8], [-0.5, 2.08, 23.3], [1.6, 1.68, 22.51], [0.9, 3.71, 21.72], [1.61, 1.7, 20.27], [0.94, 3.71, 19.41], [-0.46, 2.1, 18.87], [7.92, 0.45, 29.33], [7.22, 2.48, 28.69], [5.82, 0.86, 27.89], [7.22, 2.48, 26.39], [5.82, 0.86, 25.59], [7.92, 0.46, 24.8], [5.8, 0.87, 23.29], [7.91, 0.46, 22.5], [7.2, 2.47, 21.7], [7.9, 0.45, 20.24], [7.21, 2.42, 19.36], [5.69, 0.86, 18.68], [5.82, 6.53, 29.33], [0.21, 0.05, 28.69], [3.72, 6.93, 27.89], [0.21, 0.05, 26.39], [3.72, 6.93, 25.59], [5.82, 6.53, 24.8], [3.69, 6.94, 23.3], [5.8, 6.54, 22.53], [0.2, 0.06, 21.74], [5.8, 6.54, 20.3], [0.22, 0.05, 19.41], [3.66, 7.01, 18.83], [-0.49, 7.74, 29.33], [3.72, 1.26, 28.69], [-2.59, 8.14, 27.89], [3.72, 1.26, 26.39], [-2.59, 8.14, 25.59], [-0.49, 7.74, 24.8], [-2.6, 8.15, 23.3], [-0.51, 7.74, 22.49], [3.7, 1.28, 21.73], [-0.52, 7.75, 20.22], [3.66, 1.3, 19.43], [-2.57, 8.12, 18.89], [2.31, 5.31, 29.33], [1.61, 7.33, 28.69], [0.21, 5.72, 27.89], [1.61, 7.34, 26.39], [0.21, 5.71, 25.59], [2.31, 5.31, 24.8], [0.21, 5.72, 23.29], [2.31, 5.32, 22.47], [1.59, 7.34, 21.7], [2.33, 5.34, 20.19], [1.56, 7.37, 19.36], [0.14, 5.72, 18.84], [5.12, 2.88, 29.33], [4.42, 4.91, 28.69], [3.01, 3.29, 27.89], [4.42, 4.91, 26.39], [3.01, 3.29, 25.59], [5.12, 2.88, 24.8], [3.01, 3.3, 23.29], [5.11, 2.9, 22.48], [4.41, 4.91, 21.69], [5.11, 2.92, 20.2], [4.46, 4.99, 19.33], [3.04, 3.37, 18.66], [-1.19, 4.1, 29.33], [-1.89, 6.12, 28.69], [6.52, 4.5, 27.89], [-1.89, 6.12, 26.39], [6.52, 4.5, 25.59], [-1.19, 4.1, 24.8], [6.51, 4.51, 23.29], [-1.2, 4.09, 22.49], [-1.92, 6.11, 21.74], [-1.22, 4.07, 20.22], [-1.99, 6.06, 19.42], [6.54, 4.37, 18.56]], "largest_force_eV_per_A": 0.015}, "run_times": ["structure search with the learned potential PET-MAD and D3 (156 atoms): 398 s on 16 vCPUs (AMD EPYC).", "r²SCAN+rVV10 relaxation of a slab in our DFT code, 7 runs (72 to 156 atoms): 37 to 354 s each on 16 vCPUs (AMD EPYC, Intel Xeon).", "r²SCAN+rVV10 single point of a slab in our DFT code, 7 runs (72 to 156 atoms): 54 to 752 s each on 16 vCPUs (AMD EPYC, Intel Xeon)."]}